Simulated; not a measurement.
{"formula": "Fe2RhPt", "space_group": "P4/mmm", "property": "Bader charges", "method": {"name": "r²SCAN, with Bader's analysis of the density", "program": "our DFT code", "known_error": "In our tests on over 100 crystals, our DFT code's and VASP's mean charges of an element differed by 0.01 e in the median, and by about 0.3 e at most, in perchlorates, where our DFT code's match a calculation with all the electrons."}, "notes": ["A Bader charge is not an oxidation state: in a salt it's usually smaller, and in an alloy it also counts how the atoms share the space.", "Our own script averages the atoms' charges, and gives any maximum of the density on a bond between two like atoms of a non-metal or metalloid to those atoms.", "Electrons between the atoms, as in an electride, count as an atom's unless the density has a maximum there.", "The values leave out spin–orbit coupling.", "The remaining notes are on the crystal's structure and ground state.", "r²SCAN puts the magnetic metals Cr, Fe and Co too low in energy beside many of their compounds, so one that has been made can seem unstable, most of all where that element is among its competing phases.", "r²SCAN can give a metal moments that are too large, or that the real one lacks, and can choose the wrong order."], "values": {"mean_charges_e": {"Fe": 0.74, "Rh": -0.66, "Pt": -0.81}, "mean_basin_volumes_Å3": {"Fe": 10.1, "Rh": 16.1, "Pt": 18.0}}, "structure": {"cell": {"a": 2.791, "c": 6.952}, "sites": [["Fe", "2g", 0, 0, 0.2411], ["Rh", "1c", 0.5, 0.5, 0], ["Pt", "1d", 0.5, 0.5, 0.5]], "relaxed_in": "r²SCAN", "starting_structure": "a calculated one from the Alexandria database"}, "ground_state": {"method": "r²SCAN", "program": "our DFT code", "energy_above_hull_meV_per_atom": 31, "magnetic_order": "antiferromagnetic"}, "run_times": {"this_property": ["Our DFT code, r²SCAN single point with Bader charges (8 atoms, 810 k-points, spin-polarised): 58 s on 4 vCPUs (Intel Xeon)."]}}